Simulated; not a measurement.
{"formula": "YCuO3", "space_group": "Pnma", "property": "lattice thermal conductivity", "of": {"temperature_K": 600}, "method": {"name": "the phonons' Boltzmann equation with three-phonon, four-phonon and isotope scattering, and wave-like tunnelling between branches, on forces from r²SCAN", "program": "The DFT code, phono3py 4.13 and FourPhonon 1.3, with our own scripts for the force constants", "known_error": "In our test of r²SCAN near 300 K on 44 crystals that are bonded in three dimensions, it lay typically 13% above single crystals' measured values and 50% above polycrystals', and one in ten was off by a factor of 2."}, "notes": ["The crystal is taken as perfectly ordered, and any mixing of its elements on one kind of site, as in a solid solution, would usually lower the conductivity, and greatly if their masses differ widely.", "The conductivity is a mean over directions, for the perfect lattice as it is at 0 K, whether or not that survives to this temperature.", "The force constants were fitted to the forces in 70 randomly displaced supercells, with Born charges found by perturbation theory with r²SCAN.", "The strongest bonds set the cubic forces' share, which says little of a loosely held atom.", "The carriers' medians are weighted by the heat that each mode carries, and that of the free path needn't be the product of the other two. These medians follow whichever modes still carry the heat, so more scattering can raise them.", "The carriers' speed along a direction is only its part that way, and the figures that name no direction are of the mean.", "Branches are counted from the lowest at each wavevector.", "The phonons' mesh has 441 wavevectors, and a listed mode's share of the heat is that of all its equivalent wavevectors together. The modes nearest Γ also stand for the longer waves that the mesh misses, so their shares, and those of the lowest frequencies, depend on the mesh.", "Tunnelling between branches is in the conductivity, and is left out of the shares of the heat and of the medians.", "An element's sites are numbered in the order in which the structure lists them.", "Wavevectors q are in the reciprocal axes of the conventional cell."], "caution": "The crystal's structure or ground state is in some doubt; see the notes after the results.", "values": {"conductivity_W_per_m_K": 4.6, "conductivity_by_axis_W_per_m_K": {"a": 3.0, "b": 6.7, "c": 4.2}, "isotopically_pure_conductivity_W_per_m_K": 4.7, "conductivity_in_100_nm_grains_W_per_m_K": 3.8, "conductivity_by_axis_within_one_100_nm_grain_W_per_m_K": {"a": 2.4, "b": 5.6, "c": 3.4}, "frequency_below_which_heat_is_carried_in_100_nm_grains_cm-1": {"50%": 98, "90%": 303}, "percent_of_heat_by_the_lowest_three_branches_in_100_nm_grains": 53, "lattice_thermal_diffusivity_mm2_per_s": 1.3, "isochoric_heat_capacity_MJ_per_m3_K": 3.44, "heat_carriers": {"median_free_path_nm": 13, "median_speed_km_per_s": 3.1, "median_lifetime_ps": 3.6, "percent_of_heat_capacity_that_carries_half_the_heat": 1.2}, "heat_carriers_along_the_best_direction": {"median_speed_km_per_s": 2.7, "median_lifetime_ps": 2.9, "percent_of_heat_capacity_that_carries_half_the_heat": 0.91}, "heat_carriers_along_the_worst_direction": {"median_speed_km_per_s": 2.2, "median_lifetime_ps": 5.7, "percent_of_heat_capacity_that_carries_half_the_heat": 0.33}, "frequency_below_which_heat_is_carried_cm-1": {"50%": 80, "90%": 257}, "percent_of_heat_by_frequency_cm-1": {"0 to 50": 26, "50 to 100": 34, "100 to 150": 18, "150 to 200": 9, "200 to 250": 3, "250 to 300": 2, "300 to 350": 1, "350 to 400": 2, "400 to 450": 2, "over 450": 4}, "percent_of_heat_by_branch": {"1": 19, "2": 21, "3": 21, "4": 5, "5": 3, "6": 3, "7 to 60": 28}, "modes_that_carry_the_most_heat": [{"branch": 3, "at": "q = (0, 1/7, 0)", "equivalent_wavevectors": 2, "frequency_cm-1": 50, "speed_km_per_s": 7.2, "lifetime_ps": 16, "percent_of_heat": 2.9}, {"branch": 3, "at": "q = (1/7, 1/7, 0)", "equivalent_wavevectors": 4, "frequency_cm-1": 68, "speed_km_per_s": 6.6, "lifetime_ps": 9.1, "percent_of_heat": 2.6}, {"branch": 3, "at": "q = (0, 0, 1/9)", "equivalent_wavevectors": 2, "frequency_cm-1": 43, "speed_km_per_s": 5.9, "lifetime_ps": 19, "percent_of_heat": 2.4}, {"branch": 3, "at": "q = (0, 1/7, 1/9)", "equivalent_wavevectors": 4, "frequency_cm-1": 67, "speed_km_per_s": 6.7, "lifetime_ps": 8.5, "percent_of_heat": 2.4}, {"branch": 3, "at": "q = (1/7, 1/7, 1/9)", "equivalent_wavevectors": 8, "frequency_cm-1": 80, "speed_km_per_s": 6.3, "lifetime_ps": 4.7, "percent_of_heat": 2.1}, {"branch": 3, "at": "q = (1/7, 0, 0)", "equivalent_wavevectors": 2, "frequency_cm-1": 39, "speed_km_per_s": 5.1, "lifetime_ps": 20, "percent_of_heat": 2.1}, {"branch": 1, "at": "q = (1/7, 0, 1/9)", "equivalent_wavevectors": 4, "frequency_cm-1": 31, "speed_km_per_s": 3.0, "lifetime_ps": 30, "percent_of_heat": 1.7}, {"branch": 2, "at": "q = (1/7, 1/7, 1/9)", "equivalent_wavevectors": 8, "frequency_cm-1": 44, "speed_km_per_s": 3.4, "lifetime_ps": 13, "percent_of_heat": 1.7}], "heat_capacity_weighted_anharmonic_linewidth_percent_of_frequency": 2.9, "cubic_forces_at_classical_thermal_displacements_percent_of_harmonic": 22, "four_phonon_percent_of_heat_carrying_phonons_scattering": 8, "tunnelling_percent_of_conductivity": 11}, "structure": {"cell": {"a": 6.22, "b": 6.959, "c": 5.199}, "sites": [["Y", "4c", 0.1039, 0.25, 0.4757], ["Cu", "4a", 0, 0, 0], ["O", "4c", 0.4555, 0.25, 0.6192], ["O", "8d", 0.155, 0.5495, 0.7074]], "relaxed_in": "r²SCAN", "starting_structure": "a calculated one from the Materials Project"}, "ground_state": {"method": "r²SCAN", "program": "dft", "energy_above_hull_meV_per_atom": 31, "magnetic_order": "none"}, "notes_on_the_results": {"notes": ["The conductivity would be 8% higher without four-phonon scattering, and unchanged in the relaxation-time approximation.", "Our own correction for the longest sound waves, which phono3py's mesh samples poorly, gives 11% of the conductivity.", "The grains' walls are taken to scatter every phonon. The conductivity in grains includes 0.53 W/(m K) of tunnelling, which was calculated again with the walls' scattering added to the modes' widths. The values by axis within one grain include tunnelling.", "Tunnelling isn't calculated again for the mean values without four-phonon scattering and with one isotope of each element, but is held at 0.53 W/(m K).", "By the fitted force constants, the lowest optical mode at Γ is 94 cm⁻¹, with 51% of its kinetic energy on Y and 42% on Cu; and the lowest mode of the waves that double the cell, at q = (1/2, 0, 0), is 74 cm⁻¹, moving the atoms mostly along c, with 44% of its kinetic energy on Y, 38% on Cu and 18% on O (10% on O2). A mode can be low because its atoms are heavy, so these shares needn't show which atom is held most loosely.", "A separate calculation of its harmonic spectrum, by frozen waves, found no imaginary mode at its own wavevectors.", "The remaining notes are on the crystal's structure and ground state.", "Another structure of this formula, one from Alexandria in space group Pbcm, lies 23 meV per atom below the crystal.", "In r²SCAN, a gap as narrow as this crystal's is often half the real one, or less."]}, "run_times": {"this_property": ["Drawing of randomly displaced supercells: 2 s on 4 vCPUs (AMD EPYC).", "r²SCAN single point, 74 runs: from 14 s (60 atoms, 30 k-points) to 1.8 min (100 atoms, 48 k-points) on 16 vCPUs, summing to 51 min.", "r²SCAN DFPT permittivity and Born charges with their ground state (20 atoms, 180 k-points, further k-points of its own for the field's response): 47 s on 16 vCPUs (AMD EPYC).", "phono3py and FourPhonon, phonon Boltzmann transport with three-phonon scattering and randomly sampled four-phonon processes, after a fit of force constants to given forces (20 atoms, 441 three-phonon q-points): 4.0 min on 16 vCPUs (Intel Xeon).", "Together these used 15 vCPU-hours."]}}